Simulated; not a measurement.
{"formula": "K2PoBr6", "space_group": "P2_1/c", "property": "electric field gradients and quadrupole couplings", "method": {"name": "r²SCAN+rVV10", "program": "dft", "known_error": "In our tests on 74 crystals, 83 quadrupole couplings of various elements lay typically 10% from the measured ones, and within 25% four times in five, though small ones can be far off."}, "notes": ["The gradients are for atoms at rest. Vzz is the tensor's principal value of largest size. A coupling is the size of eQVzz/h, for the isotope's tabulated quadrupole moment Q (Stone, IAEA, INDC(NDS)-0833, 2021). A site's number counts its element's sites in the structure's order.", "Spin–orbit coupling is left out, which can move the gradients at and beside Po. In our tests it moved some heavy elements' by next to nothing, and Bi's in Bi₂Se₃ by over half.", "We haven't compared a gradient at Po with measurement, so the known error doesn't cover it.", "The remaining notes are on the crystal's structure and ground state.", "Nearly all the compounds of Po from which the hull is built are copies of like elements' compounds, so a missing competing phase is likelier than usual.", "Without spin–orbit coupling, the gap in r²SCAN+rVV10 of a compound of Pb, Bi or Po can be far wider than the real one, as it is in PbTe and Bi₂Te₃.", "With spin–orbit coupling a gap in r²SCAN+rVV10 is usually too narrow, so it needn't be nearer the real one than the gap without."], "structure": {"cell": {"a": 7.376, "b": 7.845, "c": 12.779, "beta": 124.43}, "sites": [["K", "4e", 0.2774, 0.0817, 0.7513], ["Po", "2a", 0, 0, 0], ["Br", "4e", 0.1683, 0.0111, 0.256], ["Br", "4e", 0.2316, 0.7008, 0.0395], ["Br", "4e", 0.3533, 0.1939, 0.0457]], "relaxed_in": "r²SCAN+rVV10", "starting_structure": "a guess, made by putting other elements into another crystal's structure, with its cell estimated from like compounds, by learned potentials and a fit to DFT's volumes"}, "values": {"sites": {"K": {"Vzz_1e21_V_per_m2": -0.49, "asymmetry": 0.44, "isotope": "39K", "quadrupole_coupling_size_MHz": 0.707, "highest_NQR_line_MHz": 0.365}, "Po": {"Vzz_1e21_V_per_m2": -3.64, "asymmetry": 0.54}, "Br1": {"Vzz_1e21_V_per_m2": 33.2, "asymmetry": 0.07, "Vzz_axis": "towards a neighbouring Po", "isotope": "79Br", "quadrupole_coupling_size_MHz": 248, "highest_NQR_line_MHz": 124}, "Br2": {"Vzz_1e21_V_per_m2": 33.5, "asymmetry": 0.11, "Vzz_axis": "towards a neighbouring Po", "isotope": "79Br", "quadrupole_coupling_size_MHz": 250, "highest_NQR_line_MHz": 125}, "Br3": {"Vzz_1e21_V_per_m2": 32.7, "asymmetry": 0.07, "Vzz_axis": "towards a neighbouring Po", "isotope": "79Br", "quadrupole_coupling_size_MHz": 244, "highest_NQR_line_MHz": 122}}}, "ground_state": {"method": "r²SCAN+rVV10", "program": "dft", "energy_above_hull_meV_per_atom": 0, "magnetic_order": "none"}, "notes_on_the_results": {"notes": ["By Löwdin's projections, Br1's p orbital along the axis of Vzz holds 1.60 electrons, and the two across it 1.94 each on average; Br2's p orbital along the axis of Vzz holds 1.60 electrons, and the two across it 1.94 each on average; Br3's p orbital along the axis of Vzz holds 1.60 electrons, and the two across it 1.94 each on average. These counts move charge from anions to cations, so they compare only between sites with like neighbours, and to about 0.03 electron. In our tests such counts followed large changes of a gradient, but not always those of about 10%."]}, "run_times": {"this_property": ["r²SCAN+rVV10 single point with electric field gradients (18 atoms, 72 k-points): 15 s on 16 vCPUs (Intel Xeon).", "r²SCAN+rVV10 single point (18 atoms, 72 k-points): 19 s on 16 vCPUs (Intel Xeon).", "Together these used 9.1 vCPU-minutes."]}}